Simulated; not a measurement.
{"formula": "Ca2YScSe4", "space_group": "P2/m", "property": "plasma frequency and Fermi velocity", "method": {"name": "r²SCAN", "program": "The DFT code and BoltzTraP2 26.3.1", "known_error": "In our tests on 28 metals, its plasma frequencies missed the measured ones by 13% in the median and were mostly too high, most of all in the magnets Fe and FeSn, at 1.7 and 2.6 times the measured."}, "notes": ["BoltzTraP2 interpolated the bands from 2160 irreducible k-points. The sums over the Fermi surface are at 300 K, without spin–orbit coupling. The plasma frequency is Drude's, unscreened. All electrons are taken to have one mean free path λ, which isn't calculated. Correlations that make electrons heavier are left out."], "values": {"plasma_frequency_eV": 3.87, "rms_fermi_velocity_1e5_m_per_s": 5.66, "resistivity_times_mean_free_path_1e-16_ohm_m2": 19.5, "lowest_plasma_frequency_eV": 3.11, "highest_plasma_frequency_eV": 4.3, "resistivity_times_mean_free_path_along_best_axis_1e-16_ohm_m2": 16.3, "resistivity_times_mean_free_path_along_worst_axis_1e-16_ohm_m2": 28.6}, "structure": {"cell": {"a": 7.002, "b": 4.048, "c": 7.122, "beta": 109.18}, "sites": [["Ca", "1a", 0, 0, 0], ["Ca", "1e", 0.5, 0.5, 0], ["Y", "1f", 0, 0.5, 0.5], ["Sc", "1g", 0.5, 0, 0.5], ["Se", "2m", 0.2542, 0, 0.742], ["Se", "2n", 0.261, 0.5, 0.263]], "relaxed_in": "r²SCAN", "starting_structure": "a calculated one from the Alexandria database"}, "ground_state": {"method": "r²SCAN", "program": "dft", "energy_above_hull_meV_per_atom": 40, "magnetic_order": "none"}, "notes_on_the_results": {"notes": ["The plasma frequency is 4.30 eV along a, 4.11 along b and 3.11 normal to the ab plane, with a root mean square of 3.87. On their own k-mesh, these sums have 0.43 states per eV and atom at the Fermi level.", "The resistivity times λ is 16.3 × 10⁻¹⁶ Ω m² along a, 17.4 along b and 28.6 normal to the ab plane, with a harmonic mean of 19.5."]}, "run_times": {"this_property": ["r²SCAN single point with band energies, 7 runs (8 atoms, 240 k-points): from 7 s (bands at 288 k-points) to 40 s (bands at 2,160 k-points) on 16 vCPUs, summing to 1.9 min.", "BoltzTraP2, band interpolation and Boltzmann transport, 4 runs (8 atoms, 4 bands): from 3 s (113 irreducible k-points) to 19 s (2,160 irreducible k-points) on 4 vCPUs (Intel Xeon), summing to 29 s.", "Together these used 32 vCPU-minutes."]}}